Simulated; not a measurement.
{"formula": "BaCu3Si2", "space_group": "C2/m", "property": "Bader charges", "method": {"name": "r²SCAN, with Bader's analysis of the density", "program": "our DFT code", "known_error": "In our tests on over 100 crystals, our DFT code's and VASP's mean charges of an element differed by 0.01 e in the median, and by about 0.3 e at most, in perchlorates, where our DFT code's match a calculation with all the electrons."}, "notes": ["Sites are numbered by element in the order of the structure's list, and are given only where an element's atoms differ by 0.05 e or more.", "A Bader charge is not an oxidation state: in a salt it's usually smaller, and in an alloy it also counts how the atoms share the space.", "Our own script averages the atoms' charges, and gives any maximum of the density on a bond between two like atoms of a non-metal or metalloid to those atoms.", "Electrons between the atoms, as in an electride, count as an atom's unless the density has a maximum there."], "values": {"mean_charges_e": {"Ba": 1.25, "Cu": -0.24, "Si": -0.27}, "charges_of_unlike_sites_e": {"Cu1": -0.4, "Cu2": -0.14, "Cu3": -0.17, "Si1": -0.16, "Si2": -0.37}, "mean_basin_volumes_Å3": {"Ba": 27.6, "Cu": 15.3, "Si": 20.0}}, "structure": {"cell": {"a": 16.91, "b": 4.009, "c": 6.75, "beta": 96.98}, "sites": [["Ba", "4i", 0.0898, 0, 0.2135], ["Cu", "4i", 0.1176, 0, 0.7172], ["Cu", "4i", 0.2942, 0, 0.0868], ["Cu", "4i", 0.3015, 0, 0.4428], ["Si", "4i", 0.2546, 0, 0.7493], ["Si", "4i", 0.4424, 0, 0.371]], "relaxed_in": "r²SCAN", "starting_structure": "a calculated one from the Alexandria database"}, "ground_state": {"method": "r²SCAN", "program": "our DFT code", "energy_above_hull_meV_per_atom": 66, "magnetic_order": "none"}, "run_times": {"this_property": ["Our DFT code, r²SCAN single point with Bader charges (12 atoms, 450 k-points): 55 s on 16 vCPUs (Intel Xeon)."]}}